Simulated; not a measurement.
{"series": "Crystals of M2(tmeda)(Me)6 (tmeda is CN(C)CCN(C)C; Me is [CH3-])", "what_changes": "the metal M, or the crystal's form", "about": "These values are gathered from the members' own records, and the series may have further members that aren't given here. A pair of members is compared in the methods that have both. The methods disagree on it if two put it in opposite orders, each by more than any stated margin, and it's otherwise too close to tell if one is within that margin. Signs are counted likewise. A percentage is null where the mean size is within the margin. Agreement between methods doesn't show that they're right.", "quantities": [{"quantity": "the static energy of sublimation, in kJ/mol", "methods_and_checks": ["Plane-wave PAW DFT in VASP 6.6.1, at 520 eV, without spin–orbit coupling. rev-vdW-DF2 relaxed the crystal, with its cell and in its starting symmetry unless a mode at Γ proved clearly unstable, and the free molecule. r²SCAN-D4, r²SCAN+rVV10 and, in all but the dearest crystals, PBE0-D4 are single points on those structures. The compound is taken to stay this crystal and to evaporate whole: melting, other crystal forms, the loss of a ligand and decomposition weren't calculated, so a value doesn't show that it can be sublimed. In a check against measurements, rev-vdW-DF2 met our marks for enthalpies and temperatures, but missed our mark for changes between like compounds. They're mostly halides, carbonyls, cyclopentadienyls and β-diketonates, with no amide or alkoxide. Some vibrations, single points and gases' shapes were redone after its first scores. On 69 measured crystals the enthalpy's mean error was 13% in rev-vdW-DF2, 13% in r²SCAN-D4, 19% in r²SCAN+rVV10 and 11% in PBE0-D4, with biases of +8%, +3%, +17% and +3%. Part of that is the measurements', as two of one compound differ by 13% on average, in the 39 that have several. In rev-vdW-DF2 the change between 92 like pairs was off by 14 kJ/mol (81% of its mean size), with the right sign in 40 of the 53 changes of 10 kJ/mol or more. On 29, the kelvins at which a measured pressure is reached were off by 8%, 12%, 8% and 12%, in that order of methods, and the pressures by a mean 1.0, 1.6, 1.0 and 1.7 powers of ten. For the 16 metal-organics, hypothetical packings included, log10 of the calculated pressure over the measured one averaged +1.2, +1.9, +0.1 and +2.4, and 9 M(acac)3's entropies of sublimation were 12 to 20% too high, which r²SCAN+rVV10's high enthalpies offset. Hypothetical packings were off by 24% in 25 enthalpies and 15% in 6 temperatures, in rev-vdW-DF2. The worst temperature, ZrBr4's, was off by -44%."], "members": [{"member": "Al2(tmeda)(Me)6 in P2_1/c, COD 2000463", "note": "Free Al2(tmeda)(Me)6 has 1 mode under 15 cm⁻¹ in size. Unless it's only a group's turning, such a mode swings too far in the harmonic model, and each may overstate the pressure two to four times.", "rev-vdW-DF2": 140.5, "r²SCAN-D4": 127.1, "r²SCAN+rVV10": 141.4, "PBE0-D4": 120.8}, {"member": "Ga2(tmeda)(Me)6 in P2_1/c, COD 2000464", "note": "Free Ga2(tmeda)(Me)6 has 1 mode under 15 cm⁻¹ in size. Unless it's only a group's turning, such a mode swings too far in the harmonic model, and each may overstate the pressure two to four times.", "rev-vdW-DF2": 122.7, "r²SCAN-D4": 116.5, "r²SCAN+rVV10": 126.8, "PBE0-D4": 114.3}, {"member": "In2(tmeda)(Me)6 in P2_1/c, hypothetical, packed as its analogue in COD 2000464", "note": "In is larger than Ga, and has few and small ligands here, so the real compound may well form bridges, and be far less volatile. Free In2(tmeda)(Me)6 has 1 mode under 15 cm⁻¹ in size. Unless it's only a group's turning, such a mode swings too far in the harmonic model, and each may overstate the pressure two to four times.", "rev-vdW-DF2": 122.0, "r²SCAN-D4": 113.4, "r²SCAN+rVV10": 129.0, "PBE0-D4": 108.6}], "agreement": {"margin": 2.0, "all methods": {"on_each_member's_sign": {"agree": 3, "disagree": 0}, "on_each_pair's_order": {"agree": 2, "disagree": 1}}, "r²SCAN-D4 against rev-vdW-DF2": {"on_each_member's_sign": {"agree": 3, "disagree": 0}, "on_each_pair's_order": {"agree": 2, "disagree": 0, "too_close_to_tell": 1}, "mean_difference": -9.4, "mean_absolute_difference_as_percent_of_the_mean_size": 7.3, "mean_absolute_difference_in_changes_between_members_as_percent_of_their_mean_size": 38.9}, "r²SCAN+rVV10 against rev-vdW-DF2": {"on_each_member's_sign": {"agree": 3, "disagree": 0}, "on_each_pair's_order": {"agree": 2, "disagree": 0, "too_close_to_tell": 1}, "mean_difference": 4.0, "mean_absolute_difference_as_percent_of_the_mean_size": 3.1, "mean_absolute_difference_in_changes_between_members_as_percent_of_their_mean_size": 33.0}, "PBE0-D4 against rev-vdW-DF2": {"on_each_member's_sign": {"agree": 3, "disagree": 0}, "on_each_pair's_order": {"agree": 2, "disagree": 0, "too_close_to_tell": 1}, "mean_difference": -13.8, "mean_absolute_difference_as_percent_of_the_mean_size": 10.8, "mean_absolute_difference_in_changes_between_members_as_percent_of_their_mean_size": 61.1}}}, {"quantity": "the temperature at which the crystal's vapour pressure is 133 Pa, in K", "methods_and_checks": ["Plane-wave PAW DFT in VASP 6.6.1, at 520 eV, without spin–orbit coupling. rev-vdW-DF2 relaxed the crystal, with its cell and in its starting symmetry unless a mode at Γ proved clearly unstable, and the free molecule. r²SCAN-D4, r²SCAN+rVV10 and, in all but the dearest crystals, PBE0-D4 are single points on those structures. The compound is taken to stay this crystal and to evaporate whole: melting, other crystal forms, the loss of a ligand and decomposition weren't calculated, so a value doesn't show that it can be sublimed. Every method shares rev-vdW-DF2's harmonic vibrations. The crystal has no thermal expansion or disorder, which overstates the entropy of sublimation and the pressure. The gas is ideal, with one conformer and any mirror image. Above its melting point the real pressure is the liquid's, which is lower. In a check against measurements, rev-vdW-DF2 met our marks for enthalpies and temperatures, but missed our mark for changes between like compounds. They're mostly halides, carbonyls, cyclopentadienyls and β-diketonates, with no amide or alkoxide. Some vibrations, single points and gases' shapes were redone after its first scores. On 69 measured crystals the enthalpy's mean error was 13% in rev-vdW-DF2, 13% in r²SCAN-D4, 19% in r²SCAN+rVV10 and 11% in PBE0-D4, with biases of +8%, +3%, +17% and +3%. Part of that is the measurements', as two of one compound differ by 13% on average, in the 39 that have several. In rev-vdW-DF2 the change between 92 like pairs was off by 14 kJ/mol (81% of its mean size), with the right sign in 40 of the 53 changes of 10 kJ/mol or more. On 29, the kelvins at which a measured pressure is reached were off by 8%, 12%, 8% and 12%, in that order of methods, and the pressures by a mean 1.0, 1.6, 1.0 and 1.7 powers of ten. For the 16 metal-organics, hypothetical packings included, log10 of the calculated pressure over the measured one averaged +1.2, +1.9, +0.1 and +2.4, and 9 M(acac)3's entropies of sublimation were 12 to 20% too high, which r²SCAN+rVV10's high enthalpies offset. Hypothetical packings were off by 24% in 25 enthalpies and 15% in 6 temperatures, in rev-vdW-DF2. The worst temperature, ZrBr4's, was off by -44%."], "members": [{"member": "Al2(tmeda)(Me)6 in P2_1/c, COD 2000463", "note": "Free Al2(tmeda)(Me)6 has 1 mode under 15 cm⁻¹ in size. Unless it's only a group's turning, such a mode swings too far in the harmonic model, and each may overstate the pressure two to four times.", "rev-vdW-DF2": 433.0, "r²SCAN-D4": 390.0, "r²SCAN+rVV10": 436.0, "PBE0-D4": 369.0}, {"member": "Ga2(tmeda)(Me)6 in P2_1/c, COD 2000464", "note": "Free Ga2(tmeda)(Me)6 has 1 mode under 15 cm⁻¹ in size. Unless it's only a group's turning, such a mode swings too far in the harmonic model, and each may overstate the pressure two to four times.", "rev-vdW-DF2": 379.0, "r²SCAN-D4": 359.0, "r²SCAN+rVV10": 393.0, "PBE0-D4": 351.0}, {"member": "In2(tmeda)(Me)6 in P2_1/c, hypothetical, packed as its analogue in COD 2000464", "note": "In is larger than Ga, and has few and small ligands here, so the real compound may well form bridges, and be far less volatile. Free In2(tmeda)(Me)6 has 1 mode under 15 cm⁻¹ in size. Unless it's only a group's turning, such a mode swings too far in the harmonic model, and each may overstate the pressure two to four times.", "rev-vdW-DF2": 356.0, "r²SCAN-D4": 329.0, "r²SCAN+rVV10": 378.0, "PBE0-D4": 314.0}], "agreement": {"margin": 5.0, "all methods": {"on_each_member's_sign": {"agree": 3, "disagree": 0}, "on_each_pair's_order": {"agree": 3, "disagree": 0}}, "r²SCAN-D4 against rev-vdW-DF2": {"on_each_member's_sign": {"agree": 3, "disagree": 0}, "on_each_pair's_order": {"agree": 3, "disagree": 0}, "mean_difference": -30.0, "mean_absolute_difference_as_percent_of_the_mean_size": 7.7, "mean_absolute_difference_in_changes_between_members_as_percent_of_their_mean_size": 29.9}, "r²SCAN+rVV10 against rev-vdW-DF2": {"on_each_member's_sign": {"agree": 3, "disagree": 0}, "on_each_pair's_order": {"agree": 3, "disagree": 0}, "mean_difference": 13.0, "mean_absolute_difference_as_percent_of_the_mean_size": 3.3, "mean_absolute_difference_in_changes_between_members_as_percent_of_their_mean_size": 24.7}, "PBE0-D4 against rev-vdW-DF2": {"on_each_member's_sign": {"agree": 3, "disagree": 0}, "on_each_pair's_order": {"agree": 3, "disagree": 0}, "mean_difference": -44.7, "mean_absolute_difference_as_percent_of_the_mean_size": 11.5, "mean_absolute_difference_in_changes_between_members_as_percent_of_their_mean_size": 46.8}}}]}